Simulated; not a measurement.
{"formula": "ZnBeS2", "space_group": "I-42d", "property": "Raman spectrum", "method": {"name": "harmonic modes at Γ, from force constants, Born charges and Raman tensors by perturbation theory in r²SCAN, with Placzek's formula for a powder's areas at 532 nm and 300 K, off resonance", "program": "The DFT code, with our own scripts for the modes, their symmetries and their areas", "known_error": "In our tests on 40 insulators, half of 110 measured Raman lines were met within 1.4%, and nine in ten within 7%; the line of largest area was the one that is measured strongest in 8 of 10 crystals (whose spectra we took from memory), and no efficiency was set against a measured one."}, "notes": ["Strongest means of largest area. Widths aren't calculated, and a narrow line may stand taller.", "Only a few kinds of bond are examined in naming a mode's motion, so it may also stretch others.", "The remaining notes are on the crystal's structure and ground state.", "The gap in r²SCAN is typically 20 to 30% too narrow, by our tests."], "values": {"lines_allowed_by_symmetry": 13, "strongest_line_cm-1": 320, "strongest_line_percent_of_area": 48, "strongest_line_efficiency_1e-9_per_cm_per_sr": 130, "total_efficiency_1e-9_per_cm_per_sr": 270, "lines": [{"frequency_cm-1": 117, "symmetry": "E", "area_percent_of_strongest": 5, "kinetic_energy_and_motion": "Zn 80%, S 19%"}, {"frequency_cm-1": 139, "symmetry": "B1", "area_percent_of_strongest": "<1", "kinetic_energy_and_motion": "Zn 87%"}, {"frequency_cm-1": 166, "symmetry": "B2", "area_percent_of_strongest": 45, "kinetic_energy_and_motion": "S 43%, Zn 43%"}, {"frequency_cm-1": 211, "symmetry": "E", "area_percent_of_strongest": 7, "kinetic_energy_and_motion": "S 52%, Zn 37%"}, {"frequency_cm-1": 298, "symmetry": "E", "area_percent_of_strongest": 1, "kinetic_energy_and_motion": "S 75%, Zn 19%"}, {"frequency_cm-1": 318, "symmetry": "E", "area_percent_of_strongest": 6, "kinetic_energy_and_motion": "S 83%, Zn 17%"}, {"frequency_cm-1": 320, "symmetry": "A1", "area_percent_of_strongest": 100, "kinetic_energy_and_motion": "S 100%"}, {"frequency_cm-1": 338, "symmetry": "B2", "area_percent_of_strongest": 25, "kinetic_energy_and_motion": "S 88%"}, {"frequency_cm-1": 344, "symmetry": "B1", "area_percent_of_strongest": "<1", "kinetic_energy_and_motion": "S 85%"}, {"frequency_cm-1": 490, "symmetry": "E", "area_percent_of_strongest": "<1", "kinetic_energy_and_motion": "Be 86%; stretches Be–S"}, {"frequency_cm-1": 513, "symmetry": "B2", "area_percent_of_strongest": 3, "kinetic_energy_and_motion": "Be 77%, S 23%; stretches Be–S"}, {"frequency_cm-1": 535, "symmetry": "E", "area_percent_of_strongest": 11, "kinetic_energy_and_motion": "Be 89%; stretches Be–S"}, {"frequency_cm-1": 557, "symmetry": "B1", "area_percent_of_strongest": 3, "kinetic_energy_and_motion": "Be 95%; stretches Be–S"}], "optical_modes_by_where_symmetry_allows_them": {"Raman": "A1 + 3B1", "Raman and infrared": "3B2 + 6E", "neither Raman nor infrared": "2A2"}, "mean_electronic_permittivity": 5.23}, "structure": {"cell": {"a": 5.152, "c": 10.127}, "sites": [["Zn", "4a", 0, 0, 0], ["Be", "4b", 0, 0, 0.5], ["S", "8d", 0.284, 0.25, 0.125]], "relaxed_in": "r²SCAN", "starting_structure": "a calculated one from the Alexandria database"}, "ground_state": {"method": "r²SCAN", "program": "dft", "energy_above_hull_meV_per_atom": 13, "magnetic_order": "none"}, "notes_on_the_results": {"notes": ["In the vibration at 320 cm⁻¹, with the largest move of an atom taken as 0.1 Å, the first-order changes of length include +0.05 Å for Be–S (2.12 Å long) and −0.06 Å for Zn–S (2.32 Å long).", "Polar modes are given at their transverse frequencies, with only the Raman area that is scattered within about 15 cm⁻¹ of those. Their longitudinal and oblique waves scatter at other frequencies, up to 595 cm⁻¹, and are left out of the lines, the total and the shares.", "A separate calculation of its harmonic spectrum, by frozen waves, found no imaginary mode at its own wavevectors."]}, "run_times": {"this_property": ["r²SCAN DFPT Γ-point phonons, permittivity and Born charges with their ground state (8 atoms, 75 k-points, further k-points of its own for the field's response): 38 s on 4 vCPUs (AMD EPYC).", "r²SCAN DFPT Raman tensors and χ⁽²⁾ with their ground state (8 atoms, 3×3×3 k-mesh, 7×7×7 k-mesh for the density and further k-points of its own for the field's response): 30 s on 16 vCPUs (AMD EPYC).", "Together these used 11 vCPU-minutes."]}}